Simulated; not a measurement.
{"formula": "VH2", "space_group": "I4/mmm", "property": "relaxed structure and formation energy", "method": {"name": "r²SCAN", "program": "dft", "known_error": "On magnetic metals in our tests, it missed measured formation enthalpies by 0.08 eV per atom and volumes by 2% on average. Its competing phases and elements may have used any of our builds. Put on one zero, their energies agreed within 0.13 meV per atom in nine of ten, but about one magnetic run in fifty ended in another state."}, "notes": ["A learned potential took the relaxation's first steps, and DFT finished it. No distortion of lower symmetry was looked for, except any that an order of spins or orbitals brings, so the crystal may be unstable against one.", "The hull is built from a list of measured and predicted phases of these elements, in the same method. Most of those were relaxed by a learned potential and then loosely by DFT, which in a few left the potential's cell as it was.", "In our tests the cohesive energies of 22 transition metals missed by 0.4 eV per atom on average, and a compound carries its elements' errors in proportion.", "The states at the Fermi level are averaged over about 0.1 eV.", "The formation energy leaves out zero-point energy, which matters with so much hydrogen.", "The formation energy is relative to bcc V and H₂ molecules."], "caution": "Some of these results are doubtful; see the notes after them.", "structure": {"cell": {"a": 3.087, "c": 4.155}, "sites": [["V", "2a", 0, 0, 0], ["H", "4d", 0, 0.5, 0.25]], "relaxed_in": "r²SCAN", "before_relaxation": {"source": "a measured one from the Crystallography Open Database", "space_group": "Fm-3m", "cell": {"a": 4.271}, "sites": [["V", "4a", 0, 0, 0], ["H", "8c", 0.25, 0.25, 0.25]]}}, "values": {"formation_energy_eV_per_atom": -0.282, "energy_above_hull_meV_per_atom": 0, "cohesive_energy_eV_per_atom": 3.4, "band_gap_eV": 0.0, "states_at_fermi_level_per_eV_per_atom": 0.41, "unenhanced_sommerfeld_coefficient_mJ_per_K2_per_mol_of_atoms": 0.97, "density_g_per_cm3": 4.44, "volume_Å3_per_atom": 6.6, "magnetic_order": "antiferromagnetic", "kind_of_order_is_decided_in_this_method": true, "net_moment_μB_per_formula_unit": 0.0, "dimensions_of_bonding": 3, "is_polar": false, "nearest_neighbours_Å": {"V–H": 1.86}, "neighbours": {"V": "8 H at 1.86 Å and 12 V (8 at 3.01 and 4 at 3.09 Å) [VH₈ cube]", "H": "4 V at 1.86 Å"}, "lowest_mixture_of_other_formulas": [{"formula": "VH", "space_group": "Cccm", "share_of_atoms": 0.667, "formation_energy_eV_per_atom": -0.279, "structure_is_from": "OQMD"}, {"formula": "H2", "share_of_atoms": 0.333}], "energy_above_that_mixture_meV_per_atom": -96}, "measured": ["Measured at an unlisted temperature, in space group Fm-3m: a = 4.271 Å (Müller and Weymann, Journal of the Less-Common Metals 119, 115, 1986; COD 1538936). The relaxed volume is 1.6% larger. The relaxed crystal is less symmetric than the measured one: its cell's shape differs by strains of up to 3.3%.", "Measured on VH2 (Fm-3m): cohesive energy 3.42 eV per atom.", "Measured on VH2 (Fm-3m): density 4.51 g/cm³.", "Measured on VH2 (Fm-3m): volume 6.49 Å³/atom (diffraction)."], "notes_on_the_results": {"notes": ["The crystal's relaxation began in space group Fm-3m with 3 atoms in the primitive cell, and didn't keep that symmetry.", "Through its 8 H, V shares edges with 12 V.", "No other structure of this formula was found to lie lower.", "Only some starts reach its moments, and DFT often gives such a metal moments that the real one lacks, so this one's may not be real."]}, "run_times": {"relaxation_and_ground_state": ["r²SCAN single point, 16 runs: from 3 s (3 atoms, 8×8×8 k-mesh, spin-polarised) to 7 s (12 atoms, 864 k-points, spin-polarised, light settings) on 4 vCPUs (AMD EPYC), summing to 58 s.", "r²SCAN single point, 2 runs (spin-polarised): 6 s (6 atoms, 6,912 k-points) and 14 s (12 atoms, 3,456 k-points) on 16 vCPUs (AMD EPYC).", "r²SCAN relaxation, 10 runs: from 4 s (3 atoms, 2,000 k-points, spin-polarised, 5 steps) to 13 s (3 atoms, 22×22×22 k-mesh, spin-polarised, 5 steps) on 4 vCPUs (AMD EPYC), summing to 86 s.", "r²SCAN relaxation (12 atoms, 600 k-points, spin-polarised, 7 steps): 8 s on 16 vCPUs (AMD EPYC).", "r²SCAN single point with band energies (6 atoms, 6,912 k-points, bands at 450 k-points, spin-polarised): 9 s on 16 vCPUs (AMD EPYC).", "Together these used 19 vCPU-minutes."]}}